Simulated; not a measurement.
{"formula": "Bi2CuScSe5", "space_group": "Cmc2_1", "property": "refractive index and optical absorption", "method": {"name": "r²SCAN with spin–orbit coupling, by independent particles, with the shift that would give HSE06's gap without the coupling, and without excitons, local fields or phonons", "program": "dft", "known_error": "In our tests it missed 15 measured gaps of compounds of Tl, Pb or Bi by 0.4 eV on average, mostly too low, and eight refractive indices were 4% too high."}, "notes": ["Each transition is smeared by 0.1 eV, which limits how well an onset is placed.", "The remaining notes are on the crystal's structure and ground state.", "The ground state's band edges weren't searched for again with spin–orbit coupling, so its gap with that may be too wide. The ground state's two gaps alone don't show whether spin–orbit coupling has inverted the bands.", "r²SCAN+rVV10 puts Cu's and Ag's filled d levels too high, so such a compound's gap is typically 0.6 to 1.1 eV too narrow, and can close.", "With spin–orbit coupling a gap in r²SCAN+rVV10 is usually too narrow, unless the bands are inverted, so it needn't be nearer the real one than the gap without."], "caution": "Some of these results are doubtful; see the notes after them.", "structure": {"cell": {"a": 3.994, "b": 18.183, "c": 12.387}, "sites": [["Bi", "4a", 0, 0.0962, 0], ["Bi", "4a", 0, 0.1402, 0.4013], ["Cu", "4a", 0, 0.4231, 0.1891], ["Sc", "4a", 0, 0.1968, 0.7358], ["Se", "4a", 0, 0.0503, 0.7875], ["Se", "4a", 0, 0.2909, 0.3893], ["Se", "4a", 0, 0.3062, 0.0926], ["Se", "4a", 0, 0.3501, 0.7444], ["Se", "4a", 0, 0.4922, 0.0246]], "relaxed_in": "r²SCAN+rVV10", "starting_structure": "a calculated one from the Alexandria database"}, "values": {"refractive_index_at_long_wavelengths": 3.58, "electronic_permittivity": 12.8, "refractive_index_at_589_nm": 4.33, "refractive_index_at_589_nm_by_polarisation": {"along a": 4.5, "along b": 4.44, "along c": 4.04}, "birefringence_at_long_wavelengths": 0.177, "birefringence_at_589_nm": 0.466, "abbe_number": null, "onset_of_direct_absorption_at_1_per_μm_eV": 1.12, "onset_above_band_gap_eV": 0.17, "onset_of_direct_absorption_at_10_per_μm_eV": 1.78, "direct_absorption_at_589_nm_per_μm": 23, "efficiency_of_an_ideal_solar_cell_0.5_μm_thick_by_direct_absorption_percent": 27.0}, "ground_state": {"method": "r²SCAN+rVV10", "program": "dft", "energy_above_hull_meV_per_atom": 28, "magnetic_order": "none"}, "notes_on_the_results": {"notes": ["Every transition is moved up by 0.48 eV, which without the coupling would make the least direct gap 1.23 eV, as in HSE06. The coupling narrows r²SCAN's least direct gap by 0.28 eV, to 0.46 eV, which the shift makes 0.94 eV. It narrows r²SCAN's band gap by 0.28 eV, and the same change turns the 1.23 eV in HSE06 into 0.94 eV.", "Some polarisation reaches 1 per μm at 1.07 eV, and at 1.22 eV all of them do, a spread of 0.15 eV. By axis, it is first reached at 1.07 eV along a, 1.22 eV along b and 1.12 eV along c.", "Up to 8 eV, the mean ε₂, smoothed by 0.1 eV, has a peak of 15 at 3.1 eV.", "Light of 589 nm lies above the direct gap, so the index there is the real part of a complex one, which we haven't tested and which can change fast with the wavelength. The mean index doesn't rise from 656 nm to 486, where it is 4.32 and 4.09, so it has no Abbe number.", "Sunlight (AM1.5G) offers 51.3 mA/cm² above the band gap of 0.94 eV, of which a film 500 nm thick on a mirror, with no reflection at its front, absorbs 44.9. With only the radiative loss of a perfect absorber with that gap, a film's efficiency would be 27.0%. That is as uncertain as the absorption near the edge.", "Without the coupling, by the same functional and shift, absorption would reach 1 per μm at 1.61 eV, which is 0.38 eV above its band gap of 1.23 eV; the spread between polarisations would be 0.08 eV; at 589 nm the absorption would be 9.2 per μm and the index 4.31; a film's efficiency would be 22.2%.", "The shift exceeds the unshifted direct gap with the coupling, so the strength of the absorption near the edge is uncertain. The coupling could be strong enough here to have inverted the bands, which this crystal's symmetry wouldn't show. If it has, this isn't an ordinary insulator's spectrum."]}, "run_times": {"this_property": ["r²SCAN single point, 2 runs (18 atoms): 19 s (20 k-points) and 36 s (80 k-points) on 4 vCPUs (AMD EPYC).", "r²SCAN single point with band energies (18 atoms, 80 k-points, bands at 86 k-points): 42 s on 16 vCPUs (AMD EPYC).", "r²SCAN single point with band energies (18 atoms, 80 k-points, bands at 4 k-points): 42 s on 4 vCPUs (AMD EPYC).", "HSE06 single point with band energies (18 atoms, 60 k-points, bands at 5 k-points): 64 s on 32 vCPUs (AMD EPYC).", "HSE06 single point (18 atoms, 60 k-points): 44 s on 32 vCPUs (Intel Xeon).", "r²SCAN+SOC single point with band energies (18 atoms, 40 k-points, with a search for the band edges over many further k-points): 49 s on 16 vCPUs (AMD EPYC).", "r²SCAN+SOC ground state and band symmetries (18 atoms, 128 k-points): 8.7 min on 16 vCPUs (AMD EPYC).", "r²SCAN+SOC single point with independent-particle optics (18 atoms, 135 k-points, 1,080-point k-mesh for the optics, 464 bands): 21 min on 16 vCPUs (AMD EPYC).", "r²SCAN single point with independent-particle optics (18 atoms, 135 k-points, 1,080-point k-mesh for the optics, 232 bands): 4.0 min on 16 vCPUs (AMD EPYC).", "r²SCAN single point with independent-particle optics (18 atoms, 80 k-points, 232 bands, k·p interpolation between the k-points): 3.9 min on 4 vCPUs (AMD EPYC).", "Together these used 11 vCPU-hours."]}}